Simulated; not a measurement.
{"reaction": "[Cu(H₂O)₆]²⁺ + CH₂N₅⁻ ⇌ [Cu(CH₂N₅)(H₂O)₅]⁺ + H₂O", "what": "Binding of CH₂N₅⁻, to give Cu(II) with 1 × 5-aminotetrazolate, at a net charge of +1", "ligand": {"name": "5-aminotetrazolate", "as_a_neutral_molecule": "CH₃N₅", "SMILES_without_its_movable_protons,_and_with_its_donors_numbered": "Nc1[n-:1][n:2][n:3][n:4]1"}, "about": "An equilibrium in water at 25 °C and infinite dilution, of the sort that decides what wet etches, cleans and polishes dissolve and keep in solution. A complex here has one central atom, and is given in its lowest form found, with whatever number of bound waters that has. Ions and ligands are crossed to fill series, so many of these species would really precipitate, polymerise or react further, or form too slowly to be seen, and none of that is considered.", "series": ["Binding of CH₂N₅⁻, to give M(II) with 1 × 5-aminotetrazolate, at a net charge of +1", "Binding of L, with a charge of −1, to give Cu(II) with 1 × L, at a net charge of +1", "Binding of CH₂N₅⁻, to give Cu(II) with n × 5-aminotetrazolate, at a net charge of +2 − n"], "method": {"solvent": "There are two models of the water, both inside a continuum. The fuller one gives each solute 12 explicit outer waters, beyond any that are bound to its centre. The other has no outer waters. The continuum has no hydrogen bonds, and hydrates small or highly charged ions too weakly, so without outer waters a reaction that neutralises charge is often too favourable by many powers of ten.", "structures": "The learned potential OrbMol-v2, with a cheap continuum and corrections from DFT, searched the number of bound waters, the donors, the protons' places, the shape and the conformation. The lowest forms were then relaxed in B3LYP-D4 by PySCF, in C-PCM water with SMD's radii, with def2-SVP on H to F, def2-TZVP on heavier atoms (less the main groups' f functions), and diffuse functions on N, chalcogens and halogens. They were ranked by their free energy in ωB97M-V, the main method, less 8 kJ/mol for each bound water, which is our estimate of its gain from outer waters. The lowest was given outer waters, as were any close second and any likely form with one or two more bound waters, which may last only among outer ones. The lowest of those was then taken, by that method and the potential's vibrations, or by DFT's own where those were in doubt. It's used in every method. The model with no outer waters uses the form from which that cluster was begun, which needn't be its own lowest. Except under its clusters, a species is described below as it is with no outer waters.", "outer_waters": "The learned potential searched about 250 arrangements of the outer waters on that form, and B3LYP-D4 relaxed the whole of the likeliest cluster in which the solute keeps its protons and ligands. Its vibrations are from one-sided differences of DFT's forces, less the potential's estimate of their anharmonic error. A solute X has the chemical potential of X(H₂O)₁₂, less that of (H₂O)₁₂ at a twelfth of the liquid's concentration. One minimum so stands for the liquid's many arrangements. Bound waters may come off as it relaxes, which leaves more than 12 outer ones, and those further ones are subtracted at water's own chemical potential. The solute's conformation isn't searched again among the waters, so it may keep an inner hydrogen bond that they would really open. A free ligand, or an ion with only water's ligands, usually has the mean of two or three independent searches. Any CCSD(T) value with outer waters is ωB97M-V's, plus what CCSD(T) changes in the reaction without them, in which each proton is for this counted as H₃O⁺ less H₂O. There is none if a species has another form among the waters.", "free_energies": "All methods share the terms for nuclear motion: a rigid rotor with B3LYP-D4's unscaled harmonic vibrations, from differences of its forces, with Grimme's free-rotor entropy for modes under about 100 cm⁻¹. Small imaginary wavenumbers, which waters' nearly free turns often give, count as real. The terms include the spin's multiplicity and the symmetry number, which for a complex and its clusters is that of its donors on the nearest ideal polyhedron, halved if it's chiral and its ligand isn't. A linear complex has the whole molecule's, if that is larger. Other forms, conformers and orbital degeneracy aren't counted. Solutes are at 1 mol/L, and water is the pure liquid.", "energies": "Final energies are single points by PySCF, in the def2-TZVPD basis with density fitting, in SMD's continuum of water at 25 °C, with SMD18's radii for Br and I and at least 2 Å for each metal. Elements past Kr have def2's scalar-relativistic core potentials, and there is no other relativity, no spin–orbit coupling and no counterpoise correction. The second continuum is C-PCM, with 1.2 times the van der Waals radii (1.32 Å for H, and at least 2.4 Å for metals) and no surface tensions. The values in a vacuum are on the same structures. There most ions with two or more negative charges don't bind their last electrons, which only the basis holds in. Open shells are unrestricted. Several fillings of the centre's open shell were tried where its levels lie close.", "water": "With outer waters, a water molecule's chemical potential is the step from (H₂O)₁₂ to (H₂O)₁₃, by the means of about 16 searches of each. Without them, it's that of one molecule in the continuum, at 55.34 mol/L.", "properties": "Charges, spins and Wiberg's bond orders are of ωB97M-V's orbitals in SMD, in intrinsic atomic orbitals that are built on the free atoms' Hartree–Fock orbitals. The frontier levels are that calculation's too, where the lowest empty one is often a diffuse state, and the dipole is about the centre of mass.", "tests": "Of 464 species that were searched again with twice the starts, 13 came out over 14 kJ/mol lower with outer waters, which is 2.5 powers of ten in a constant, and 13 as much higher. The largest fall was 25 kJ/mol. Of 925 searches of outer waters on ions that had several, 1 ended over 25 kJ/mol above their middle one, or the lower of two. Such a stray is left out, but wouldn't be noticed in a complex with a ligand, which nearly always has only one. In 189 reactions with no outer waters, ωB97M-V/def2-QZVPPD was 2.9 kJ/mol from the main method on average (4.2% of their free energies' mean size). In 189 reactions with no outer waters, ωB97M-V by Psi4 was 0.9 kJ/mol from the main method on average (1.3% of their free energies' mean size).", "runs": "The runs below include those on rival forms, whose warnings needn't apply to the forms that are used."}, "doubts": ["Some of these results are doubtful; see the notes after them."], "results": [{"model": "with 12 outer waters", "equation": "[Cu(H₂O)₆]²⁺ + CH₂N₅⁻ ⇌ [Cu(CH₂N₅)(H₂O)₅]⁺ + H₂O", "known_error": "Against 553 binding constants that were measured, or follow from measured constants, ωB97M-V's values with 12 outer waters were 2.5 powers of ten off on average (50% of their mean size), with a mean error of +1.8. The other methods' average misses were: PBE0-D3(BJ) 3.3, r²SCAN-D4 2.9, CCSD(T) 2.5 (on 131). Between like-charged cases that differ only in the ion or the ligand, the 2741 changes were off by 67% of their measured mean size, and 92% of the 1754 of a power of ten or more had the right sign. Within one oxidation state, the 2708 changes were off by 67% of their measured mean size, and 92% of the 1736 of a power of ten or more had the right sign. The check of ωB97M-V, whose marks were 2 powers of ten, 50% and 85%, was missed. For the 270 with a ligand that we class, like this one, as binding by one donor, the mean error was +0.3, with a standard deviation of 1.9. For the 137 with this case's charges, the mean error was +1.3, with a standard deviation of 2.0. For the 59 with this ion, the mean error was +2.8, with a standard deviation of 2.0. Too few have this ligand to give an error for those.", "scatter": "Independent searches of one solute's outer waters scatter by about 6 kJ/mol, which here is a standard deviation of about 1.3 in the value.", "log₁₀ K of binding": {"ωB97M-V": 5.7, "PBE0-D3(BJ)": 5.1, "r²SCAN-D4": 6.0}, "agreement": "The 3 methods agree in sign, and span 0.9, or 16% of ωB97M-V's value. They share the structures and the model of the water, whose errors aren't in that spread."}, {"model": "with no outer waters", "equation": "[Cu(H₂O)₆]²⁺ + CH₂N₅⁻ ⇌ [Cu(CH₂N₅)(H₂O)₅]⁺ + H₂O", "known_error": "Against 553 binding constants that were measured, or follow from measured constants, ωB97M-V's values with no outer waters were 9.3 powers of ten off on average (185% of their mean size), with a mean error of +9.3. The other methods' average misses were: PBE0-D3(BJ) 10.0, r²SCAN-D4 10.1, LC-ωPBE-D3(BJ) 10.4, CCSD(T) 9.1 (on 188). Between like-charged cases that differ only in the ion or the ligand, the 2741 changes were off by 121% of their measured mean size, and 93% of the 1754 of a power of ten or more had the right sign. Within one oxidation state, the 2708 changes were off by 120% of their measured mean size, and 93% of the 1736 of a power of ten or more had the right sign. The check of ωB97M-V, whose marks were 2 powers of ten, 50% and 85%, was missed. For the 270 with a ligand that we class, like this one, as binding by one donor, the mean error was +6.9, with a standard deviation of 5.1. For the 137 with this case's charges, the mean error was +7.7, with a standard deviation of 4.2. For the 59 with this ion, the mean error was +9.6, with a standard deviation of 5.4. Too few have this ligand to give an error for those.", "log₁₀ K of binding": {"ωB97M-V": 8.6, "PBE0-D3(BJ)": 9.9, "r²SCAN-D4": 9.9, "LC-ωPBE-D3(BJ)": 10.3}, "agreement": "The 4 methods agree in sign, and span 1.7, or 20% of ωB97M-V's value. They share the structures and the model of the water, whose errors aren't in that spread.", "in_another_continuum": {"ωB97M-V in C-PCM": 11.4}}], "free_energy's_parts_kJ_per_mol": {"ωB97M-V energy in a vacuum": -877.0, "ωB97M-V SMD solvation": 800.3, "B3LYP-D4 nuclear motion, with spin and symmetry": 27.6, "total with no outer waters": -49.1, "ωB97M-V change to the model with outer waters": 16.6, "total with 12 outer waters": -32.5}, "species": [{"species": "[Cu(H₂O)₆]²⁺", "spin": "doublet", "spins_tried": ["doublet"], "ωB97M-V_⟨S²⟩": 0.751, "coordination_number": 6, "shape": "octahedral", "bonds_to_the_centre": [{"donor": "H₂O", "B3LYP-D4_lengths_Å": [2.022, 2.025, 2.027, 2.028, 2.302, 2.309], "ωB97M-V_bond_orders": [0.18, 0.18, 0.18, 0.18, 0.07, 0.07]}], "ωB97M-V_charges_e": {"Cu": 1.49, "H₂O, on average": 0.09}, "ωB97M-V_spin_on_the_centre": 0.81, "most_positive_proton": {"on": "O", "ωB97M-V_charge_e": 0.442, "B3LYP-D4_bond_length_Å": 0.973}, "ωB97M-V_levels_eV": {"highest filled": -11.1, "lowest empty": -1.126}, "ωB97M-V_dipole_D": 3.8, "ωB97M-V_SMD_solvation_energy_kJ_per_mol": -919.8, "B3LYP-D4_zero_point_energy_kJ_per_mol": 385.2, "B3LYP-D4_symmetric_stretch_of_the_bonds_to_the_centre_cm⁻¹": 373, "symmetry_number": 24, "searched": {"relaxations by the learned potential": 264, "constitutions ranked by DFT": 8, "forms that DFT began to relax": 6}, "other_forms": [{"form": "[Cu(H₂O)₅]²⁺", "spin": "doublet", "shape": "square pyramidal", "donors": {"H₂O": 5}, "free_energy_above_it_with_no_outer_waters_kJ_per_mol": {"ωB97M-V": 5.5, "PBE0-D3(BJ)": 2.9, "r²SCAN-D4": 5.8, "LC-ωPBE-D3(BJ)": -0.2}}, {"form": "[Cu(H₂O)₄]²⁺", "spin": "doublet", "shape": "square planar", "donors": {"H₂O": 4}, "free_energy_above_it_with_no_outer_waters_kJ_per_mol": {"ωB97M-V": 33.1, "PBE0-D3(BJ)": 29.0, "r²SCAN-D4": 35.6, "LC-ωPBE-D3(BJ)": 23.6}}], "its_clusters_with_outer_waters": [{"hydrogen_bonds_given_to_the_outer_waters": 12, "hydrogen_bonds_taken_from_them": 5, "ωB97M-V_charge_on_them_e": 0.58, "B3LYP-D4_bonds_to_the_centre_Å": {"H₂O": [2.018, 2.023, 2.03, 2.035, 2.403, 2.435]}, "ωB97M-V_chemical_potential_less_that_with_no_outer_waters_kJ_per_mol": -25.5}, {"hydrogen_bonds_given_to_the_outer_waters": 12, "hydrogen_bonds_taken_from_them": 4, "ωB97M-V_charge_on_them_e": 0.6, "B3LYP-D4_bonds_to_the_centre_Å": {"H₂O": [1.963, 1.994, 2.066, 2.082, 2.33, 2.508]}, "ωB97M-V_chemical_potential_less_that_with_no_outer_waters_kJ_per_mol": -27.8}, {"hydrogen_bonds_given_to_the_outer_waters": 12, "hydrogen_bonds_taken_from_them": 4, "ωB97M-V_charge_on_them_e": 0.62, "B3LYP-D4_bonds_to_the_centre_Å": {"H₂O": [2.004, 2.019, 2.022, 2.033, 2.425, 2.428]}, "ωB97M-V_chemical_potential_less_that_with_no_outer_waters_kJ_per_mol": -25.9}]}, {"species": "CH₂N₅⁻", "spin": "singlet", "most_positive_proton": {"on": "N", "ωB97M-V_charge_e": 0.323, "B3LYP-D4_bond_length_Å": 1.018}, "ωB97M-V_most_negative_donor's_charge_e": -0.46, "ωB97M-V_levels_eV": {"highest filled": -8.246, "lowest empty": 1.527}, "ωB97M-V_dipole_D": 6.86, "ωB97M-V_SMD_solvation_energy_kJ_per_mol": -283.6, "B3LYP-D4_zero_point_energy_kJ_per_mol": 131.9, "symmetry_number": 1, "searched": {"relaxations by the learned potential": 176, "constitutions ranked by DFT": 1, "forms that DFT began to relax": 3}, "its_clusters_with_outer_waters": [{"hydrogen_bonds_given_to_the_outer_waters": 1, "hydrogen_bonds_taken_from_them": 5, "ωB97M-V_charge_on_them_e": -0.41, "ωB97M-V_chemical_potential_less_that_with_no_outer_waters_kJ_per_mol": 4.0}, {"hydrogen_bonds_given_to_the_outer_waters": 1, "hydrogen_bonds_taken_from_them": 6, "ωB97M-V_charge_on_them_e": -0.39, "ωB97M-V_chemical_potential_less_that_with_no_outer_waters_kJ_per_mol": 0.6}, {"hydrogen_bonds_given_to_the_outer_waters": 2, "hydrogen_bonds_taken_from_them": 6, "ωB97M-V_charge_on_them_e": -0.38, "ωB97M-V_chemical_potential_less_that_with_no_outer_waters_kJ_per_mol": 3.7}]}, {"species": "[Cu(CH₂N₅)(H₂O)₅]⁺", "spin": "doublet", "spins_tried": ["doublet"], "ωB97M-V_⟨S²⟩": 0.752, "coordination_number": 6, "shape": "octahedral", "opposite_each_other": ["H₂O and H₂O", "H₂O and H₂O", "H₂O and ring N (like atom 1) of CH₂N₅"], "bonds_to_the_centre": [{"donor": "ring N (like atom 1) of CH₂N₅", "B3LYP-D4_lengths_Å": [1.963], "ωB97M-V_bond_orders": [0.28]}, {"donor": "H₂O", "B3LYP-D4_lengths_Å": [2.018, 2.075, 2.081, 2.323, 2.377], "ωB97M-V_bond_orders": [0.17, 0.16, 0.15, 0.07, 0.06]}], "ωB97M-V_charges_e": {"Cu": 1.43, "CH₂N₅": -0.7, "H₂O, on average": 0.06}, "ωB97M-V_spin_on_the_centre": 0.77, "most_positive_proton": {"on": "O", "ωB97M-V_charge_e": 0.441, "B3LYP-D4_bond_length_Å": 0.972}, "ωB97M-V_levels_eV": {"highest filled": -9.527, "lowest empty": -0.787}, "ωB97M-V_dipole_D": 15.27, "ωB97M-V_SMD_solvation_energy_kJ_per_mol": -372.3, "B3LYP-D4_zero_point_energy_kJ_per_mol": 462.5, "symmetry_number": 4, "searched": {"relaxations by the learned potential": 660, "constitutions ranked by DFT": 90, "forms that DFT began to relax": 10}, "other_forms": [{"form": "[Cu(CH₂N₅)(H₂O)₅]⁺", "spin": "doublet", "shape": "octahedral", "donors": {"ring N (like atom 2) of CH₂N₅": 1, "H₂O": 5}, "free_energy_above_it_with_no_outer_waters_kJ_per_mol": {"ωB97M-V": -3.2, "PBE0-D3(BJ)": -5.1, "r²SCAN-D4": -8.4, "LC-ωPBE-D3(BJ)": -4.4}}, {"form": "[Cu(CH₂N₅)(H₂O)₄]⁺", "spin": "doublet", "shape": "square pyramidal", "donors": {"ring N (like atom 1) of CH₂N₅": 1, "H₂O": 4}, "free_energy_above_it_with_no_outer_waters_kJ_per_mol": {"ωB97M-V": 1.8, "PBE0-D3(BJ)": -2.1, "r²SCAN-D4": 1.2, "LC-ωPBE-D3(BJ)": -4.4}}], "B3LYP-D4_harmonic_wavenumbers_cm⁻¹": "29 37 52 65 74 99 100 105 114 125 125 144 164 169 187 198 206 223 280 297 301 309 312 315 352 374 385 414 425 471 514 572 634 660 709 730 737 753 849 890 1053 1139 1154 1168 1191 1318 1473 1552 1573 1574 1576 1587 1594 1612 3306 3491 3573 3584 3732 3762 3766 3785 3787 3803 3839 3843", "B3LYP-D4_atoms_Å": "Cu 0.000 0.000 0.000; N 1.197 3.132 0.818; C 2.062 2.043 0.899; N 1.713 0.801 0.528; N 2.780 0.023 0.771; N 3.717 0.760 1.286; N 3.305 2.038 1.379; H 0.981 3.385 -0.150; H 1.570 3.950 1.301; O -0.279 -1.233 2.013; O -1.065 1.519 0.928; O 1.089 -1.620 -0.722; O -1.750 -0.834 -0.560; O -0.004 1.112 -2.040; H 0.563 -1.617 2.305; H -0.537 -0.636 2.733; H -1.792 1.851 0.375; H -0.447 2.286 1.050; H 0.718 -2.478 -0.457; H 1.954 -1.546 -0.264; H -1.694 -1.339 -1.389; H -2.068 -1.466 0.107; H 0.894 1.171 -2.403; H -0.522 0.682 -2.739", "forms_compared_with_outer_waters": {"about": "Each is from its own search, and as DFT left it. Their free energies are by ωB97M-V and the learned potential's vibrations, and are unsure by about 10 kJ/mol. ", "forms": [{"form": "[Cu(CH₂N₅)(H₂O)₅]⁺", "spin": "doublet", "shape": "octahedral", "donors": {"ring N (like atom 1) of CH₂N₅": 1, "H₂O": 5}, "free_energy_kJ_per_mol": 0}, {"form": "[Cu(CH₂N₅)(H₂O)₅]⁺", "spin": "doublet", "shape": "octahedral", "donors": {"ring N (like atom 2) of CH₂N₅": 1, "H₂O": 5}, "free_energy_kJ_per_mol": 8}]}, "its_clusters_with_outer_waters": [{"hydrogen_bonds_given_to_the_outer_waters": 9, "hydrogen_bonds_taken_from_them": 5, "ωB97M-V_charge_on_them_e": 0.33, "B3LYP-D4_bonds_to_the_centre_Å": {"ring N (like atom 1) of CH₂N₅": [1.991], "H₂O": [1.991, 2.058, 2.094, 2.427, 2.471]}, "ωB97M-V_chemical_potential_less_that_with_no_outer_waters_kJ_per_mol": -16.1}], "the_first_cluster's_B3LYP-D4_atoms_Å": "Cu 0.000 0.000 0.000; N 0.563 3.282 -0.319; C 1.602 2.535 0.188; N 1.571 1.190 0.284; N 2.719 0.845 0.887; N 3.392 1.920 1.147; N 2.728 3.009 0.726; H 0.159 2.877 -1.171; H 0.777 4.273 -0.408; O 0.164 -1.235 2.134; O -1.154 1.461 0.958; O 1.097 -1.530 -0.832; O -1.693 -0.993 -0.335; O -0.435 1.200 -2.064; H 1.002 -1.658 2.431; H 0.005 -0.521 2.789; H -2.101 1.444 0.628; H -0.803 2.335 0.672; H 0.591 -2.383 -0.874; H 1.932 -1.731 -0.317; H -1.713 -1.347 -1.263; H -1.790 -1.780 0.255; H 0.046 0.656 -2.721; H -1.386 1.074 -2.287; O -3.088 0.630 -2.614; H -2.976 -0.317 -2.808; H -3.534 1.026 -3.403; O 3.331 -1.828 0.600; H 3.110 -2.194 1.483; H 3.276 -0.851 0.760; O -0.099 1.148 3.530; H -0.730 1.294 4.250; H -0.570 1.405 2.706; O -1.570 -3.106 1.366; H -0.965 -2.497 1.864; H -2.274 -3.375 1.975; O 2.478 0.182 4.455; H 3.244 0.732 4.166; H 1.682 0.606 4.078; O 4.677 1.677 3.602; H 5.468 1.120 3.545; H 4.382 1.803 2.664; O -3.613 1.555 -0.074; H -4.265 0.989 0.367; H -3.507 1.173 -0.979; O 2.507 -2.232 3.232; H 2.572 -1.383 3.749; H 2.392 -2.939 3.884; O -4.314 1.849 -4.739; H -3.756 1.882 -5.532; H -5.128 1.409 -5.033; O -1.648 -2.073 -2.823; H -0.847 -1.667 -3.221; H -1.309 -2.890 -2.404; O 0.802 -0.842 -3.474; H 1.174 -1.139 -2.612; H 1.487 -0.995 -4.142; O -0.357 -3.831 -0.997; H -0.819 -3.808 -0.129; H 0.118 -4.675 -1.027"}], "notes_on_the_results": {"doubts": ["[Cu(CH₂N₅)(H₂O)₅]⁺: In a cluster with outer waters: It has an imaginary wavenumber of 106i cm⁻¹, which was counted as real, so it may not be a minimum."]}, "run_times": ["a search by a learned potential (OrbMol-v2, with a cheap continuum), with single points by B3LYP-D4 in C-PCM water in PySCF, 3 runs (3 to 19 atoms): 18 to 197 s each on 8 vCPUs (AMD EPYC).", "relaxation of the likeliest forms by B3LYP-D4 in C-PCM water, in PySCF (19 atoms): 597 s on 8 vCPUs (AMD EPYC).", "a search by a learned potential (OrbMol-v2, with a cheap continuum), with single points and forces by B3LYP-D4 in C-PCM water in PySCF (19 atoms): 230 s on 8 vCPUs (AMD EPYC).", "relaxation of the likeliest forms by B3LYP-D4 in C-PCM water, in PySCF, 2 runs (3 to 8 atoms): 17 to 67 s each on 4 vCPUs (AMD EPYC).", "vibrations by B3LYP-D4 in C-PCM water, in PySCF, 2 runs (3 to 8 atoms): 5 to 66 s each on 4 vCPUs (AMD EPYC).", "def2-TZVPD single points in PySCF, in four functionals in SMD water, and in ωB97M-V also in C-PCM and a vacuum, 11 runs (3 to 24 atoms): 11 to 1,517 s each on 4 vCPUs (AMD EPYC, Intel Xeon).", "vibrations by B3LYP-D4 in C-PCM water, in PySCF, 6 runs (13 to 24 atoms): 98 to 996 s each on 16 vCPUs (AMD EPYC, Intel Xeon).", "a search of outer waters by a learned potential (OrbMol-v2, with a cheap continuum), 8 runs (44 to 60 atoms): 732 to 1,430 s each on 32 vCPUs (AMD EPYC, Intel Xeon).", "relaxation with outer waters by B3LYP-D4 in C-PCM water, in PySCF, 6 runs (44 to 55 atoms): 413 to 1,263 s each on 16 vCPUs (AMD EPYC, Intel Xeon).", "vibrations with outer waters by B3LYP-D4 in C-PCM water, in PySCF, 17 runs (44 to 60 atoms): 1,327 to 3,216 s each on 32 vCPUs (AMD EPYC, Intel Xeon).", "def2-TZVPD single points in PySCF, in three functionals in SMD water, 6 runs (44 to 55 atoms): 691 to 1,498 s each on 16 vCPUs (AMD EPYC, Intel Xeon).", "a search by a learned potential (OrbMol-v2, with a cheap continuum), with single points by B3LYP-D4 in C-PCM water in PySCF (24 atoms): 476 s on 16 vCPUs (Intel Xeon).", "relaxation of the likeliest forms by B3LYP-D4 in C-PCM water, in PySCF, 2 runs (24 atoms): 278 to 1,135 s each on 16 vCPUs (AMD EPYC, Intel Xeon).", "a search by a learned potential (OrbMol-v2, with a cheap continuum), with single points and forces by B3LYP-D4 in C-PCM water in PySCF, 2 runs (24 atoms): 802 to 1,125 s each on 16 vCPUs (AMD EPYC).", "relaxation with outer waters by B3LYP-D4 in C-PCM water, in PySCF, 2 runs (60 atoms): 1,076 to 1,250 s each on 32 vCPUs (Intel Xeon).", "def2-TZVPD single points in PySCF, in three functionals in SMD water, 2 runs (60 atoms): 1,342 to 1,420 s each on 32 vCPUs (AMD EPYC)."]}